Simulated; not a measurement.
{"formula": "Co7Al12", "space_group": "P-1", "property": "surface energy and work function", "of": {"face": "(0 1 0)", "terminations": ["Al, with Al at 0.26 Å and Co at 0.41 Å beneath it as cut", "Al, with CoAl at 0.28 Å beneath it as cut"]}, "method": {"name": "r²SCAN on a slab", "program": "dft", "known_error": "In our r²SCAN tests on four faces of Fe and Ni, work functions were 0.25 to 1.0 eV too low, and Fe's mean surface energy matched measurement; other magnets' are untested."}, "notes": ["The slab was started in the crystal's magnetic order, and no other was tried at the face.", "The surface stress is rough: in our test on one face of a metal, it went from 0.8 to 1.9 N/m with the mesh and the thickness.", "The moments are sizes, for each element's outermost atoms, however deep those lie. Each is within a sphere whose radius is about 0.4 of its atom's shortest bond, so a change in that bond at the face changes the value by that alone.", "The slab's two sides differ, so its energy and stress are their means, and any pair of numbers is in the order of the terminations.", "The slab is bare and stoichiometric. A learned potential (PET-OMat) chose its cut and starting positions, from which r²SCAN relaxed it, with its middle held. A reconstruction may have been missed, and no other thickness was tried.", "The remaining notes are on the crystal's structure and ground state.", "r²SCAN puts the magnetic metals Cr, Fe and Co too low in energy beside many of their compounds, so one that has been made can seem unstable, most of all where that element is among its competing phases.", "r²SCAN can give a metal moments that are too large, or that the real one lacks, and can choose the wrong order."], "caution": "The crystal's structure or ground state is in some doubt; see the notes after the results.", "values": {"mean_surface_energy_J_per_m2": 2.01, "work_function_eV": [4.51, 4.51], "mean_tensile_surface_stress_averaged_over_directions_N_per_m": 1.9, "outer_atoms_move_out_from_slab_middle_A": [{"Al": -0.1}, {"Al": -0.01}], "moment_within_spheres_of_topmost_atoms_μB": [{"Co": 1.3}, {"Co": 1.03}], "their_moment_within_spheres_in_the_crystal_μB": [{"Co": 0.03}, {"Co": 0.14}]}, "structure": {"cell": {"a": 4.68, "b": 6.308, "c": 8.667, "alpha": 88.38, "beta": 73.99, "gamma": 83.53}, "sites": [["Co", "1a", 0, 0, 0], ["Co", "2i", 0.1139, 0.3584, 0.1125], ["Co", "2i", 0.2443, 0.5197, 0.5818], ["Co", "2i", 0.4346, 0.8566, 0.4038], ["Al", "2i", 0.1195, 0.1874, 0.4913], ["Al", "2i", 0.1857, 0.2932, 0.8235], ["Al", "2i", 0.256, 0.8589, 0.7015], ["Al", "2i", 0.2889, 0.5405, 0.3023], ["Al", "2i", 0.338, 0.0031, 0.1653], ["Al", "2i", 0.3397, 0.6659, 0.97]], "relaxed_in": "r²SCAN", "starting_structure": "a guess, made by putting other elements into another crystal's structure, and relaxing or resizing it with learned potentials", "slab": {"atoms": 38, "thickness_A": 12.5, "surface_cell": {"a": 4.68, "b": 8.67, "gamma": 106.0}}}, "ground_state": {"method": "r²SCAN", "program": "dft", "energy_above_hull_meV_per_atom": 66, "magnetic_order": "antiferromagnetic", "kind_of_order_is_decided_in_this_method": false}, "notes_on_the_results": {"notes": ["The cut breaks 23.1 Al–Al (2.70 to 3.11 Å), 23.1 Co–Al (2.39 to 2.56 Å) and 7.7 Co–Co (2.65 to 2.68 Å) bonds per nm², for the two new faces together.", "Another cut of this face gives 1.96 J/m².", "The remaining notes are on the crystal's structure and ground state.", "The magnetic order is undecided, since the lowest states are too close to rank with confidence."]}, "run_times": {"this_property": ["The learned potential PET-OMat, first guess at the structure, which DFT may not use (38 atoms): 10 s on 4 vCPUs (AMD EPYC).", "The learned potential PET-OMat, screening and relaxations of candidate slabs, 4 runs: from 61 s (at most 96 atoms, 1 face) to 3.6 min (at most 171 atoms, 9 faces) on 16 vCPUs (Intel Xeon), summing to 8.2 min.", "r²SCAN relaxation in a fixed cell, 5 runs (spin-polarised, cell with vacuum): from 8.8 min (76 atoms, 24 k-points, 6 steps) to 30 min (76 atoms, 24 k-points, 10 steps) on 16 vCPUs (Intel Xeon), summing to 1.7 h.", "r²SCAN single point, 9 runs (spin-polarised): from 4.9 min (38 atoms, 84 k-points, cell with vacuum) to 21 min (114 atoms, 35 k-points, cell with vacuum) on 16 vCPUs (Intel Xeon), summing to 1.8 h.", "Together these used 57 vCPU-hours.", "These runs were for 5 cuts of its faces together."]}}